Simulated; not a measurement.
{"formula": "Be4Si2O7(OH)2", "space_group": "Cmc2_1", "property": "the elastic constants, and the bulk, shear and Young's moduli, in a hybrid", "method": {"name": "small strains in a hybrid, starting from the crystal as relaxed in r²SCANh", "program": "dft", "run_in": "r²SCANh", "as_run": ["The DFT code strained the relaxed crystal in r²SCANh. Its stresses are corrected for a coarse k-mesh by runs of r²SCAN."], "by_quantity": ["bulk modulus: r²SCANh, Hill's mean"], "in_general": "The crystal is strained slightly along each independent direction, in the hybrid that relaxed it and its own magnetic order. Each cell's atoms are relaxed on a coarse k-mesh, and r²SCAN's change of stress on a fine one corrects for that, except in a magnetic or correlated insulator, or where a strain nearly closes r²SCAN's gap. The moduli are Hill's means at 0 K. The DFT code relaxes the crystal and each strained cell's atoms, and gives the stresses. Our own scripts combine them and fit the constants."}, "notes": ["The DFT code strained the relaxed crystal in r²SCANh. Its stresses are corrected for a coarse k-mesh by runs of r²SCAN."], "values": {"bulk_modulus_in_GPa": 77, "shear_modulus_in_GPa": 81, "Young's_modulus_in_GPa": 179}, "structure": {"cell": {"a": 8.687, "b": 15.203, "c": 4.555}, "sites": [["Be", "8b", 0.1724, 0.0528, 0], ["Be", "8b", 0.1739, 0.2798, 0.4949], ["H", "4a", 0, 0.1333, 0.7939], ["H", "4a", 0, 0.2, 0.2811], ["Si", "8b", 0.1751, 0.3859, 0.9966], ["O", "4a", 0, 0.0887, 0.9439], ["O", "4a", 0, 0.2442, 0.4329], ["O", "4a", 0, 0.4156, 0.9359], ["O", "8b", 0.2069, 0.2907, 0.8447], ["O", "8b", 0.2089, 0.0429, 0.3497], ["O", "8b", 0.2102, 0.3757, 0.3448]], "relaxed_in": "r²SCANh", "starting_structure": "a measured one from the Crystallography Open Database"}, "notes_on_the_results": {"notes": ["Elastic constants in GPa (atoms relaxed under strains of about 1%, x along a and y in the plane of a and b): C₁₁ = 232, C₁₂ = 7.9, C₁₃ = 25.3, C₂₂ = 145, C₂₃ = 13.4, C₃₃ = 244, C₄₄ = 97.6, C₅₅ = 60.3, C₆₆ = 66.0.", "A polycrystal, by Hill's mean: bulk modulus 76.7 GPa, shear modulus 80.6 GPa, Young's modulus 179 GPa, Poisson's ratio 0.11.", "Held at r²SCANh's lattice and not its own, and with its atoms relaxed, r²SCAN gives a bulk modulus of 75.5 GPa and a shear modulus of 79.6 GPa."]}, "run_times": {"this_calculation": ["r²SCAN relaxation in a fixed cell for the elastic constants, 7 runs (34 atoms, 64 k-points): from 16 s (5 steps) to 37 s (6 steps) on 16 vCPUs, summing to 3.0 min.", "r²SCANh relaxation in a fixed cell for the elastic constants, 6 runs (34 atoms, 12 k-points): from 12 s (3 steps) to 41 s (4 steps) on 16 vCPUs (AMD EPYC), summing to 1.9 min.", "r²SCAN single point for the elastic constants, 6 runs (34 atoms, 12 k-points): 8 to 9 s each on 4 vCPUs (AMD EPYC), summing to 50 s.", "r²SCAN single point for the elastic constants, 6 runs (34 atoms, 64 k-points): 6 to 9 s each on 16 vCPUs (AMD EPYC), summing to 46 s.", "Together these used 94 vCPU-minutes."]}}